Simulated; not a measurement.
{"formula": "K3CoCl5", "space_group": "I4/mcm", "property": "refractive index and optical absorption", "method": {"name": "r²SCAN+U+rVV10 by independent particles, moved to HSE06's gap, without excitons, local fields, phonons or spin–orbit coupling", "program": "dft", "known_error": "We have no test on magnets, and in our tests on 54 other crystals with direct gaps over 1.2 eV, it missed the refractive index measured below the gap by 3% on average."}, "notes": ["In a magnet one shift for all transitions is crude, and those within an ion's own shell, which colour many such crystals, are missing.", "The onsets share the error of HSE06's gap. In our tests on 44 magnetic insulators of 3d metals, HSE06 missed the measured gap, mostly an edge of absorption, by 0.7 eV on average, and was usually too wide.", "Coordinates of k are in the reciprocal axes of the conventional cell.", "The remaining notes are on the crystal's structure and ground state.", "In our tests on five chlorides and bromides, the gap in r²SCAN with a U was up to 1.5 eV too narrow.", "r²SCAN+U+rVV10 can choose the wrong magnetic order, or give one to a crystal that really has none."], "caution": "The crystal's structure or ground state is in some doubt; see the notes after the results.", "structure": {"cell": {"a": 8.282, "c": 13.976}, "sites": [["K", "4a", 0, 0, 0.25], ["K", "8h", 0.158, 0.658, 0], ["Co", "4b", 0, 0.5, 0.25], ["Cl", "4c", 0, 0, 0], ["Cl", "16l", 0.151, 0.651, 0.3506]], "relaxed_in": "r²SCAN+U+rVV10 (U = 2.3 eV on Co)", "starting_structure": "a calculated one from the Alexandria database"}, "values": {"refractive_index_at_long_wavelengths": 1.63, "electronic_permittivity": 2.67, "refractive_index_at_589_nm": 1.66, "refractive_index_at_589_nm_by_polarisation": {"across c": 1.65, "along c": 1.66}, "birefringence_at_long_wavelengths": 0.011, "birefringence_at_589_nm": 0.013, "abbe_number": 44, "onset_of_direct_absorption_at_1_per_μm_eV": 4.61, "onset_above_band_gap_eV": 0.07, "onset_of_direct_absorption_at_10_per_μm_eV": 4.82, "direct_absorption_at_589_nm_per_μm": 0, "efficiency_of_an_ideal_solar_cell_0.5_μm_thick_by_direct_absorption_percent": 0.0}, "ground_state": {"method": "r²SCAN+U+rVV10", "program": "dft", "energy_above_hull_meV_per_atom": 4, "magnetic_order": "antiferromagnetic", "kind_of_order_is_decided_in_this_method": false}, "notes_on_the_results": {"notes": ["Every transition is moved up by 1.09 eV, which makes the least direct gap 4.57 eV, as in HSE06. The band gap in HSE06 is 4.54 eV, and without phonons nothing is absorbed between the two.", "The transition across r²SCAN+U+rVV10's least direct gap, at a point near k = (0, 0, 0.4), is forbidden or nearly so: its Kane energy 2|p|²/m is under 0.01 eV. The first transition at that point whose mean Kane energy is 1 eV or more lies 2.13 eV higher.", "Some polarisation reaches 1 per μm at 4.61 eV, and at 4.69 eV all of them do, a spread of 0.09 eV. By axis, it is first reached at 4.61 eV across c and 4.69 eV along c.", "Up to 12 eV, the mean ε₂, smoothed by 0.1 eV, has 5 peaks, of which the lowest in energy and the most prominent are 0.50 at 4.8 eV, 0.75 at 6.1 eV, 2.3 at 8.3 eV and 4.3 at 9.9 eV.", "The remaining notes are on the crystal's structure and ground state.", "The magnetic order is undecided, since the lowest states are too close to rank with confidence.", "The gap depends on the order: in r²SCAN+U+rVV10 and on the same k-points, another state, with a net moment of 3.0 μB per formula unit, has a gap that is 0.14 eV narrower."]}, "run_times": {"this_property": ["HSE06 single point with band energies (18 atoms, 16 k-points, bands at 3 k-points, spin-polarised): 80 s on 16 vCPUs (Intel Xeon).", "r²SCAN+U+rVV10 single point with independent-particle optics (18 atoms, 75 k-points, 175 bands, k·p interpolation between the k-points, spin-polarised): 97 s on 16 vCPUs (Intel Xeon).", "r²SCAN+U+rVV10 single point with independent-particle optics (18 atoms, 75 k-points, 1 k-point for the optics, 48 empty bands, spin-polarised): 65 s on 16 vCPUs (Intel Xeon).", "Together these used 65 vCPU-minutes."]}}